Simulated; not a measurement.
{"formula": "Sc3CoCu", "space_group": "Fmmm", "property": "electric field gradients and quadrupole couplings", "method": {"name": "r²SCAN", "program": "dft", "known_error": "In our tests on 74 crystals, none a known magnet or with a U, 83 quadrupole couplings lay typically 10% from the measured ones, but small ones can be far off, and in four salts with nearly degenerate d orbitals Fe's Mössbauer splittings were mostly 1.6 to 3 times too large."}, "notes": ["The gradients are for atoms at rest. Vzz is the tensor's principal value of largest size. A coupling is the size of eQVzz/h, for the isotope's tabulated quadrupole moment Q (Stone, IAEA, INDC(NDS)-0833, 2021). A site's number counts its element's sites in the structure's order.", "The gradients are those of the magnetic state, whose order, uneven filling of the orbitals or slight distortion can give a site a gradient or an asymmetry that the structure's symmetry forbids. Where it makes a site's atoms differ, the largest is given. An NQR line leaves out the hyperfine field of that order, which would split it.", "The remaining notes are on the crystal's structure and ground state.", "r²SCAN puts the magnetic metals Cr, Fe and Co too low in energy beside many of their compounds, so one that has been made can seem unstable, most of all where that element is among its competing phases."], "caution": "Some of these results are doubtful; see the notes after them.", "structure": {"cell": {"a": 5.707, "b": 8.612, "c": 14.579}, "sites": [["Sc", "8i", 0, 0, 0.1952], ["Sc", "16m", 0, 0.1865, 0.3965], ["Co", "8f", 0.25, 0.25, 0.25], ["Cu", "8g", 0.2024, 0, 0]], "relaxed_in": "r²SCAN", "starting_structure": "a calculated one from the Alexandria database"}, "values": {"sites": {"Sc1": {"Vzz_1e21_V_per_m2": 2.62, "asymmetry": 0.14, "isotope": "45Sc", "quadrupole_coupling_size_MHz": 14.0, "highest_NQR_line_MHz": 2.99}, "Sc2": {"Vzz_1e21_V_per_m2": 3.25, "asymmetry": 0.21, "isotope": "45Sc", "quadrupole_coupling_size_MHz": 17.3, "highest_NQR_line_MHz": 3.69}, "Co": {"Vzz_1e21_V_per_m2": -1.55, "asymmetry": 0.46, "isotope": "59Co", "quadrupole_coupling_size_MHz": 15.8, "highest_NQR_line_MHz": 3.31}, "Cu": {"Vzz_1e21_V_per_m2": 1.18, "asymmetry": 0.88, "Vzz_axis": "along c", "isotope": "63Cu", "quadrupole_coupling_size_MHz": 6.26, "highest_NQR_line_MHz": 3.51}}}, "ground_state": {"method": "r²SCAN", "program": "dft", "energy_above_hull_meV_per_atom": 74, "magnetic_order": "antiferromagnetic", "kind_of_order_is_decided_in_this_method": false}, "notes_on_the_results": {"notes": ["By Löwdin's projections, Cu's d orbitals hold 9.70 electrons, and dxy + dx²−y² − (dxz + dyz)/2 − dz² is 0.00, with z along the axis of Vzz. These counts move charge from anions to cations, so they compare only between sites with like neighbours, and to about 0.03 electron. A positive imbalance makes Vzz more positive, but uneven p orbitals, which aren't counted, often outweigh it.", "At Sc1, Sc2 and Co, a coarser mesh of k-points may change the gradient by up to a quarter, or by 0.04 × 10²¹ V/m² where it is small.", "Where the asymmetry is near 1, Vzz's sign and axis say little.", "The remaining notes are on the crystal's structure and ground state.", "The magnetic order is undecided, since the lowest states are too close to rank with confidence. DFT often gives a metal weak moments that the real one lacks, so this one's may not be real."]}, "run_times": {"this_property": ["r²SCAN single point with electric field gradients, 2 runs (10 atoms, spin-polarised): 3.5 min (1,152 k-points) and 7.2 min (2,160 k-points) on 16 vCPUs (AMD EPYC).", "r²SCAN single point (10 atoms, 480 k-points, spin-polarised): 2.3 min on 16 vCPUs (AMD EPYC).", "Together these used 3.5 vCPU-hours."]}}